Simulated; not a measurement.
{"formula": "Ba6Pd2Ga", "space_group": "Fmmm", "property": "magnetic ground state among collinear orders", "method": {"name": "r²SCAN+rVV10", "program": "dft", "known_error": "On metals with no moment on V to Ni or in an f shell in our tests, it told rightly whether a magnet has a net moment or is an antiferromagnet in 4 of 7, gave moments to 7 of 18 that have no magnetic order, and made weak magnets' moments several times too large. Its competing phases and elements may have used any of our builds. Put on one zero, their energies agreed within 0.13 meV per atom in nine of ten, but about one magnetic run in fifty ended in another state."}, "notes": ["The moments are spins alone, and a site's is that within a sphere whose radius is about 0.4 of its atom's shortest bond.", "The polarisation is averaged over about 0.1 eV, and is negative since it favours the spin of the negative moments."], "caution": "Some of these results are doubtful; see the notes after them.", "structure": {"cell": {"a": 5.607, "b": 15.296, "c": 16.854}, "sites": [["Ba", "8h", 0, 0.3756, 0], ["Ba", "16m", 0, 0.1175, 0.1717], ["Pd", "8i", 0, 0, 0.3429], ["Ga", "4a", 0, 0, 0]], "relaxed_in": "r²SCAN+rVV10", "starting_structure": "a calculated one from the Alexandria database"}, "values": {"magnetic_order": "ferrimagnetic", "kind_of_order_is_decided_in_this_method": false, "net_moment_μB_per_formula_unit": 0.0, "site_moments_μB": {"Ga": 0.13}, "spin_polarisation_at_fermi_level_percent": -9, "list_of_orders": [{"order": "weak moments", "energy_meV_per_magnetic_atom": 0}, {"order": "no moments", "energy_meV_per_magnetic_atom": 4.5}]}, "ground_state": {"method": "r²SCAN+rVV10", "program": "dft", "energy_above_hull_meV_per_atom": 51}, "notes_on_the_results": {"notes": ["By their coarse meshes of k-points, the list's energies can be several meV off.", "The magnetic order is undecided, since the lowest states are too close to rank with confidence. The values are for one of them. The sites' moments are cancelled by an opposed spin that is spread over the other atoms and between them. DFT often gives a metal weak moments that the real one lacks, so this one's may not be real.", "No state is clearly lower than this one, of those found from eight collinear starts. The list's distances and energies, per Ga, are from rougher runs with fewer k-points, on the structure relaxed from parallel spins. With the two compared states relaxed and with the full k-points, the best other state whose large spins aren't parallel, which has no moments, lies 3.9 meV per Ga higher. One rougher run, whose opposed spins are slight within the atomic spheres, ended 2.7 meV per Ga above parallel spins, and isn't counted among the other states."]}}